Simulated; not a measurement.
{"formula": "HgIr2O6", "space_group": "C2/m", "property": "relaxed structure and formation energy", "method": {"name": "r²SCAN", "program": "Our DFT code, and our DFT code for spin–orbit coupling, in r²SCAN's locally collinear form", "known_error": "On oxides and halides in our tests, it missed measured formation enthalpies by 0.07 eV per atom and volumes by 1% on average. Its competing phases and elements may have used any of our builds. Put on one zero, their energies agreed within 0.13 meV per atom in nine of ten, but about one magnetic run in fifty ended in another state."}, "notes": ["A learned potential took the relaxation's first steps, and DFT finished it. No distortion of lower symmetry was looked for, except any that an order of spins or orbitals brings, so the crystal may be unstable against one.", "The values with spin–orbit coupling rest on a further run, with no atom moved and the spins started along c. All the others leave it out. In our tests on six compounds, our DFT code and VASP differed by 0.01 eV per atom on average in the coupling's effect on the formation energy.", "The hull is built from a list of measured and predicted phases of these elements, in the same method. Most of those were relaxed by a learned potential and then loosely by DFT, which in a few left the potential's cell as it was.", "In our tests the cohesive energies of 22 transition metals missed by 0.4 eV per atom on average, and a compound carries its elements' errors in proportion.", "A label such as O1 counts that element's sites, in the structure's order.", "The formation energy is relative to solid Hg, fcc Ir and O₂ molecules.", "Our list of phases has no other structure of this formula, so none was compared.", "Its gap is called direct or indirect in the zone of the magnetic cell, which is twice as large as the crystal's primitive cell and folds its bands.", "With spin–orbit coupling a gap in r²SCAN is usually too narrow, so it needn't be nearer the real one than the gap without.", "The magnetic orders were compared without spin–orbit coupling, which is strong on Ir, and can change which is lowest.", "r²SCAN can choose the wrong magnetic order, or give one to a crystal that really has none."], "caution": "Some of these results are doubtful; see the notes after them.", "structure": {"cell": {"a": 5.178, "b": 9.221, "c": 4.807, "beta": 93.58}, "sites": [["Hg", "2a", 0, 0, 0], ["Ir", "4h", 0, 0.3346, 0.5], ["O", "4i", 0.3631, 0, 0.276], ["O", "8j", 0.1985, 0.1851, 0.7137]], "relaxed_in": "r²SCAN", "before_relaxation": {"source": "a calculated one, made by putting other elements into a structure from the Materials Project or the Crystallography Open Database and relaxing it with the learned potential PET-OMat", "space_group": "P-31m", "cell": {"a": 5.319, "c": 4.95}, "sites": [["Hg", "1a", 0, 0, 0], ["Ir", "2d", "1/3", "2/3", 0.5], ["O", "6k", 0.3796, 0, 0.2867]]}}, "values": {"formation_energy_eV_per_atom": -0.657, "energy_above_hull_meV_per_atom": 92, "cohesive_energy_eV_per_atom": 4.19, "band_gap_eV": 0.15, "gap_is_direct": false, "least_direct_gap_eV": 0.24, "density_g_per_cm3": 9.87, "volume_Å3_per_atom": 12.73, "magnetic_order": "antiferromagnetic", "kind_of_order_is_decided_in_this_method": true, "net_moment_μB_per_formula_unit": 0.0, "formation_energy_with_spin_orbit_eV_per_atom": -0.677, "band_gap_with_spin_orbit_eV": 0.0, "dimensions_of_bonding": 3, "is_polar": false, "nearest_neighbours_Å": {"Ir–O": 1.93, "Hg–O": 2.23}, "neighbours": {"Hg": "6 O (2 at 2.23 and 4 at 2.46 Å)", "Ir": "6 O (2 at 1.93 and 4 at 1.97 Å) [IrO₆ octahedron, angles 78 to 96°]", "O1": "2 Ir at 1.97 Å (101° apart) and 1 Hg at 2.23 Å", "O2": "2 Ir at 1.93 and 1.97 Å (102° apart) and 1 Hg at 2.46 Å"}, "shortest_distances_of_other_pairs_Å": {"Ir–Ir": 3.02, "Hg–Ir": 3.75}, "lowest_mixture_of_other_formulas": [{"formula": "Hg2Ir2O7", "space_group": "Fd-3m", "share_of_atoms": 0.611, "formation_energy_eV_per_atom": -0.706, "structure_is_from": "Alexandria"}, {"formula": "IrO2", "space_group": "P4_2/mnm", "share_of_atoms": 0.333, "formation_energy_eV_per_atom": -0.949, "structure_is_from": "the Materials Project"}, {"formula": "O2", "space_group": "C2/m", "share_of_atoms": 0.056, "formation_energy_eV_per_atom": -0.028, "structure_is_from": "the Materials Project"}], "energy_above_that_mixture_meV_per_atom": 92}, "notes_on_the_results": {"notes": ["The crystal's relaxation began in space group P-31m with 9 atoms in the primitive cell, and didn't keep that symmetry.", "Through its 6 O, Hg shares corners with 12 Ir. Through its 6 O, Ir shares edges with 3 Ir, and corners with 6 Hg.", "With spin–orbit coupling any gap is at most 0.05 eV.", "Without a U, the gap in r²SCAN of a compound with moments on an open d shell can be several times too narrow.", "By the formula's charges, its Ir has four 5d electrons, and in an octahedron spin–orbit coupling usually leaves such an ion with no moment (J = 0). So the real crystal may well have no moments on Ir, and no order of them. In our tests K₂OsBr₆ and Ba₂YIrO₆ kept their moments even with the coupling, though both are really non-magnetic (Warzanowski et al., doi:10.1103/PhysRevB.108.125120, 2023; and Hammerath et al., arXiv:1707.06027, 2017).", "The two runs' gaps are none with the coupling and 0.16 eV without it, where one under 0.05 eV counts as none. The spins' common axis was held where it started, and another may be lower in energy.", "With spin–orbit coupling, Ir's spin density can point many ways within each atom, and r²SCAN has no unique form for that. The run with it takes the locally collinear form, which follows the spin's direction at each point. The gap and Ir's spin can depend strongly on that choice, and on the code. The projected form, which is our DFT code's default and takes only the spin along one axis, tends to give narrower gaps, and the multicollinear form wider ones. None is known to be the most accurate. We haven't tested this form's energies or densities of states against another code."]}, "run_times": {"relaxation_and_ground_state": ["Our DFT code, r²SCAN single point, 14 runs: from 8 s (9 atoms, 7×7×7 k-mesh, light settings) to 38 s (18 atoms, 192 k-points, spin-polarised, light settings) on 4 vCPUs, summing to 5.2 min.", "Our DFT code, r²SCAN single point (18 atoms, 192 k-points, spin-polarised, light settings): 3 s on one H100 GPU.", "Our DFT code, r²SCAN relaxation (9 atoms, 392 k-points, spin-polarised, 7 steps): 74 s on 4 vCPUs (Intel Xeon Platinum 8259CL).", "Our DFT code, r²SCAN relaxation (18 atoms, 160 k-points, spin-polarised, 10 steps): 28 s on 16 vCPUs (AMD EPYC).", "Our DFT code, r²SCAN single point (9 atoms, 7×7×7 k-mesh, spin-polarised, light settings): 41 s on 4 vCPUs (AMD EPYC 9R45).", "Our DFT code, r²SCAN single point with band energies, 3 runs (18 atoms, 175 k-points, spin-polarised): from 11 s (bands at 50 k-points) to 26 s (bands at 30 k-points) on 16 vCPUs, summing to 51 s.", "Our DFT code, r²SCAN single point with band energies (18 atoms, 60 k-points, bands at 13 k-points, spin-polarised): 58 s on 4 vCPUs (Intel Xeon).", "Our DFT code, r²SCAN+SOC single point with band energies (18 atoms, 60 k-points, bands at 13 k-points, with a search for the band edges over many further k-points): 3.0 min on 4 vCPUs (Intel Xeon).", "Together these used 66 vCPU-minutes and 3 s of an H100."]}}